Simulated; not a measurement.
{"subject": "A step of wet etching: the Si–H bond of Si(GeH₃)₃–H, attacked in water by water, with 3 further water molecules", "context": "The cluster is a free molecule that stands for one site of SiGe, with no lattice to hold it. The etchant is met in rinses and every aqueous bath. Clusters and etchants are crossed systematically, so this needn't be a workable etch, and one step's rate isn't a film's etch rate.", "cluster_smiles": "[GeH3][Si:1]([GeH3])([GeH3])[H:2]", "etchant_smiles": "[OH2:3]", "numbered_atoms": "1 is the centre, 2 leaves it, and 3 or an atom like it attacks. Protons on N, O, S and halogens are free to move, so the names are of the starting forms.", "total_charge": 0, "method": {"search": "A learned potential (OrbMol-v2), with a correction for the solvent that we fitted to DFT, searched at random for the complexes, intermediates and saddles, with protons passing directly or by way of the other molecules. It kept only paths on which the named etchant breaks the named bond, though a water may bind the centre too, and which leave the cluster's other bonds whole. So an attack by another of the molecules, on another bond or on a capping group may be faster. Most of that search ran on a quicker network that we taught to copy the potential, which then refined the lowest. All structures are closed shells, so no path by way of radicals, or of the solid's own electrons and holes, was searched.", "structures_and_vibrations": "B3LYP-D4 in PySCF, in a C-PCM continuum of water with SMD's radii (but at least 2 Å for metals), then converged the lowest candidates, followed each saddle downhill to both its ends by relaxations in short steps, and gave the vibrations, by differences of its forces. Its basis is def2-SVP on H to F, and def2-TZVP on heavier atoms without the main groups' f functions, with diffuse functions on N, chalcogens and halogens. Every structure, vibration and energy here is from DFT or beyond. ", "energies": "Final energies are single points by PySCF, in the def2-TZVPD basis with density fitting, in SMD's continuum of water at 25 °C, with SMD18's radii for Br and I and at least 2 Å for each metal. Elements past Kr have def2's scalar-relativistic core potentials, and there is no other relativity, no spin–orbit coupling and no counterpoise correction. The second continuum is C-PCM, with 1.2 times the van der Waals radii (1.32 Å for H, and at least 2.4 Å for metals) and no surface tensions. The values in a vacuum are on the same structures. There most ions with two or more negative charges don't bind their last electrons, which only the basis holds in. CCSD(T) is a composite estimate of its basis limit in a vacuum, with ωB97M-V's solvation energy added: Hartree–Fock in quadruple zeta, MP2's correlation extrapolated from triple and quadruple zeta (both by PySCF), and Psi4's DLPNO-CCSD(T) less its local MP2 in triple zeta, with its normal cut-offs, but for a tight one on pairs and looser ones on triples. The bases are jun-cc-pV(n+d)Z for H, B to F and Al to Cl, cc-pwCVnZ for the d block, and aug-cc-pwCVnZ less its highest diffuse shell for the heavier p block, with core potentials from Cu on. The d block's outer cores and the heavier p block's d shells are correlated, and other cores are frozen. On 14 small reactions of ours, the local approximation was 0.014 eV (0.6% of their mean size) from canonical CCSD(T) on average, and at most 0.04 eV (3%), and bound every complex a little too weakly.", "charges_and_bond_orders": "Charges, Wiberg's bond orders (both in intrinsic atomic orbitals) and frontier levels are ωB97M-V's in SMD. Atoms are numbered by their lines in that point's own structure, and angles are in degrees.", "free_energies": "A free energy adds to each method's energy the zero-point and thermal terms of a rigid rotor and harmonic oscillator, with Grimme's free-rotor entropy for soft modes, at 1 mol/L. Each state is the lowest arrangement that was found for it, with no symmetry number or entropy of conformers, so values are for one bond. Changes of conformer and of hydrogen bonds, the moves of protons away from an intermediate's centre or within the reactants' and products' complexes, and a metal's uptake of water are all taken to be fast.", "barriers_and_rates": "The barrier is the largest rise in free energy along the path, from the separate reactants, their complex, or any intermediate that is reached before that rise's top. B3LYP-D4, with estimated thermal terms, judges which minima off the path are so reached. But where such a minimum seemed deep enough to raise the barrier, and its way in lay within about 30 kJ/mol of that top, ωB97M-V at 25 °C settles it for all methods. Every method's barrier is along the path that is lowest by ωB97M-V, which needn't be its own lowest. Rates are Eyring's, with no tunnelling or recrossing. The continuum is that of pure water at 25 °C at every temperature, which is a rough stand-in for a hot or concentrated bath, and its own entropy is counted in the energy. Bringing molecules together costs a gas's entropy here, so a barrier from the separate reactants probably grows too fast with temperature, by roughly 15 kJ/mol in 100 K, and these rates give no reliable activation energy."}, "known_errors": "These calculations missed their check against measurements, in every method. On 31 measured rates of molecules in water, ωB97M-V's barriers are 13 kJ/mol (17%) off on average, which is over a hundredfold in rate. It orders 49 of 53 clearly different pairs of molecules' rates rightly, but its differences are about as far off as the measured ones are large. Against 19 etch rates of Si, Ge and their compounds, each taken as one site's barrier, it's 27 kJ/mol (30%) off, and orders only 16 of 21 clear pairs rightly, so it doesn't predict selectivities. Its 22 activation energies are 30 kJ/mol (51%) too low on average. No molecule tested an oxidation, fluoride's attack on Si, or any bond of Si or Ge but Si–O, and nothing tested HfO₂, ZrO₂, a low-k film or any III–V compound but AlN. For Si–Si and Si–H bonds, ωB97M-V's barriers are 4 kJ/mol (5%) off on average against five etch rates of silicon, in baths with no oxidant. In our own tests, three new searches in place of the one, with an earlier and less thorough way of following them up, moved 102 barriers by 4 kJ/mol (6%) on average, 13 of them by over 10, and by at most 26. Converging and vibrating the structures again in a triple-zeta basis on every atom moved 21 smaller cases' barriers by 1.2 kJ/mol (1.4%) on average, and by at most 4. The forces leave out the grid's response. Adding it, on a finer grid, moved 34 structures' free energies by 0.3 kJ/mol on average (0.4% of a typical barrier), and by at most 3.", "separate_reactants": {"about": "The zero of every level is the cluster alone at 1 mol/L, and the etchant together with its waters at 13.8 mol/L, which is pure water's 55.3 shared among such clusters, each in the continuum.", "cluster": {"centre": "Si2", "centre's_charge": 0.14, "centre's_neighbours": [{"atoms": "Si2–H8", "group": "H, which leaves", "length_ang": 1.49, "bond_order": 0.96, "charge": -0.1}, {"atoms": "Si2–Ge1", "group": "GeH₃", "length_ang": 2.39, "bond_order": 0.99, "charge": 0.24, "angle_from_the_leaving_atom": 109}, {"atoms": "Si2–Ge3", "group": "GeH₃", "length_ang": 2.391, "bond_order": 0.99, "charge": 0.24, "angle_from_the_leaving_atom": 109}, {"atoms": "Si2–Ge4", "group": "GeH₃", "length_ang": 2.39, "bond_order": 0.99, "charge": 0.24, "angle_from_the_leaving_atom": 109}], "highest_filled_eV": -9.488, "lowest_empty_eV": 1.269}, "etchant_with_its_waters": {"molecules": "4 H₂O", "highest_filled_eV": -11.552}}, "mechanism": "associative: the centre takes a new group, and the bond breaks afterwards", "lowest_path_found": [{"point": "the reactants' complex", "molecules": "Ge₃SiH₁₀ + 4 H₂O", "free_energy_at_25_C_kJ_per_mol": {"ωB97M-V": 21.4, "PBE0-D3(BJ)": 20.5, "r²SCAN-D4": 21.7, "LC-ωPBE-D3(BJ)": 19.9, "ωB97M-V in C-PCM": 36.5}, "energy_without_thermal_terms_by_ωB97M-V_kJ_per_mol": -24.9, "centre": "Si2", "centre's_charge": 0.13, "centre's_neighbours": [{"atoms": "Si2–H5", "group": "H, which leaves", "length_ang": 1.486, "bond_order": 0.96, "charge": -0.1}, {"atoms": "Si2–Ge1", "group": "GeH₃", "length_ang": 2.392, "bond_order": 0.99, "charge": 0.24, "angle_from_the_leaving_atom": 109}, {"atoms": "Si2–Ge3", "group": "GeH₃", "length_ang": 2.39, "bond_order": 0.99, "charge": 0.25, "angle_from_the_leaving_atom": 109}, {"atoms": "Si2–Ge4", "group": "GeH₃", "length_ang": 2.392, "bond_order": 0.99, "charge": 0.24, "angle_from_the_leaving_atom": 109}]}, {"point": "saddle 1", "what": "Between the two ends of its descents, Si2–O9 forms, H19 moves from O6 to O7 and H25 moves from O9 to O6.", "unstable_mode_per_cm": "441i", "that_mode_mostly_changes": ["O6–H19", "O7–H19"], "free_energy_at_25_C_kJ_per_mol": {"ωB97M-V": 116.6, "PBE0-D3(BJ)": 109.0, "r²SCAN-D4": 101.1, "LC-ωPBE-D3(BJ)": 121.7, "ωB97M-V in C-PCM": 121.2}, "energy_without_thermal_terms_by_ωB97M-V_kJ_per_mol": 74.8, "note": "By ωB97M-V, with the thermal terms, it lies under a neighbouring minimum, and so is no barrier from that side.", "centre": "Si2", "centre's_charge": 0.5, "centre's_neighbours": [{"atoms": "Si2–H5", "group": "H, which leaves", "length_ang": 1.492, "bond_order": 0.89, "charge": -0.15}, {"atoms": "Si2–Ge1", "group": "GeH₃", "length_ang": 2.394, "bond_order": 0.95, "charge": 0.18, "angle_from_the_leaving_atom": 123}, {"atoms": "Si2–Ge3", "group": "GeH₃", "length_ang": 2.629, "bond_order": 0.65, "charge": -0.06, "angle_from_the_leaving_atom": 85}, {"atoms": "Si2–Ge4", "group": "GeH₃", "length_ang": 2.395, "bond_order": 0.95, "charge": 0.18, "angle_from_the_leaving_atom": 120}, {"atoms": "Si2–O9", "group": "OH", "length_ang": 1.868, "bond_order": 0.4, "charge": -0.85, "hydrogen_bonds_accepted": 2, "angle_from_the_leaving_atom": 91}], "other_changing_bonds": [{"atoms": "O6–H19", "length_ang": 1.263, "bond_order": 0.37}, {"atoms": "O6–H25", "length_ang": 1.024, "bond_order": 0.66}, {"atoms": "O7–H19", "length_ang": 1.162, "bond_order": 0.47}, {"atoms": "O9–H25", "length_ang": 1.566, "bond_order": 0.18}]}, {"point": "intermediate 1", "what": "an adduct", "molecules": "Ge₃SiH₁₁O⁻ + H₃O⁺ + 2 H₂O", "free_energy_at_25_C_kJ_per_mol": {"ωB97M-V": 119.1, "PBE0-D3(BJ)": 112.4, "r²SCAN-D4": 105.0, "LC-ωPBE-D3(BJ)": 125.3, "ωB97M-V in C-PCM": 124.1}, "energy_without_thermal_terms_by_ωB97M-V_kJ_per_mol": 73.6, "centre": "Si2", "centre's_charge": 0.51, "centre's_neighbours": [{"atoms": "Si2–H5", "group": "H, which leaves", "length_ang": 1.492, "bond_order": 0.89, "charge": -0.15}, {"atoms": "Si2–Ge1", "group": "GeH₃", "length_ang": 2.394, "bond_order": 0.95, "charge": 0.18, "angle_from_the_leaving_atom": 123}, {"atoms": "Si2–Ge3", "group": "GeH₃", "length_ang": 2.394, "bond_order": 0.95, "charge": 0.18, "angle_from_the_leaving_atom": 120}, {"atoms": "Si2–Ge4", "group": "GeH₃", "length_ang": 2.637, "bond_order": 0.65, "charge": -0.06, "angle_from_the_leaving_atom": 84}, {"atoms": "Si2–O7", "group": "OH", "length_ang": 1.858, "bond_order": 0.41, "charge": -0.86, "hydrogen_bonds_accepted": 2, "angle_from_the_leaving_atom": 92}]}, {"point": "saddle 2", "what": "Between the two ends of its descents, Si2–H5 breaks, H20 moves from O6 to H5 and H22 moves from O7 to O6.", "unstable_mode_per_cm": "902i", "that_mode_mostly_changes": ["H5–H20", "O6–H20", "Si2–H5"], "free_energy_at_25_C_kJ_per_mol": {"ωB97M-V": 144.3, "PBE0-D3(BJ)": 130.5, "r²SCAN-D4": 119.6, "LC-ωPBE-D3(BJ)": 145.9, "ωB97M-V in C-PCM": 151.4}, "energy_without_thermal_terms_by_ωB97M-V_kJ_per_mol": 106.2, "centre": "Si2", "centre's_charge": 0.6, "centre's_neighbours": [{"atoms": "Si2–H5", "group": "H, which leaves", "length_ang": 1.75, "bond_order": 0.4, "charge": -0.3}, {"atoms": "Si2–Ge1", "group": "GeH₃", "length_ang": 2.407, "bond_order": 0.92, "charge": 0.17, "angle_from_the_leaving_atom": 89}, {"atoms": "Si2–Ge3", "group": "GeH₃", "length_ang": 2.399, "bond_order": 0.92, "charge": 0.2, "angle_from_the_leaving_atom": 85}, {"atoms": "Si2–Ge4", "group": "GeH₃", "length_ang": 2.483, "bond_order": 0.77, "charge": 0.07, "angle_from_the_leaving_atom": 172}, {"atoms": "Si2–O9", "group": "OH", "length_ang": 1.719, "bond_order": 0.64, "charge": -0.87, "hydrogen_bonds_accepted": 1, "angle_from_the_leaving_atom": 84}], "other_changing_bonds": [{"atoms": "H5–H20", "length_ang": 1.114, "bond_order": 0.29}, {"atoms": "O6–H20", "length_ang": 1.133, "bond_order": 0.52}, {"atoms": "O6–H22", "length_ang": 1.046, "bond_order": 0.62}, {"atoms": "O7–H22", "length_ang": 1.488, "bond_order": 0.22}]}, {"point": "the products' complex", "molecules": "Ge₃SiH₁₀O + H₂ + 3 H₂O", "free_energy_at_25_C_kJ_per_mol": {"ωB97M-V": -24.5, "PBE0-D3(BJ)": -19.6, "r²SCAN-D4": -28.4, "LC-ωPBE-D3(BJ)": -22.8, "ωB97M-V in C-PCM": -21.5}, "energy_without_thermal_terms_by_ωB97M-V_kJ_per_mol": -46.7, "centre": "Si2", "centre's_charge": 0.62, "centre's_neighbours": [{"atoms": "Si2–H5", "group": "H₂, which leaves", "length_ang": 4.891, "bond_order": 0, "charge": 0.01}, {"atoms": "Si2–Ge1", "group": "GeH₃", "length_ang": 2.4, "bond_order": 0.94, "charge": 0.18}, {"atoms": "Si2–Ge3", "group": "GeH₃", "length_ang": 2.398, "bond_order": 0.95, "charge": 0.21}, {"atoms": "Si2–Ge4", "group": "GeH₃", "length_ang": 2.391, "bond_order": 0.97, "charge": 0.22}, {"atoms": "Si2–O9", "group": "OH", "length_ang": 1.676, "bond_order": 0.75, "charge": -0.89, "hydrogen_bonds_accepted": 1}], "imaginary_modes_counted_as_real_per_cm": ["8i"]}], "barrier": {"at_25_C_kJ_per_mol": {"ωB97M-V": 144.3, "PBE0-D3(BJ)": 130.5, "r²SCAN-D4": 119.6, "LC-ωPBE-D3(BJ)": 145.9, "ωB97M-V in C-PCM": 151.4}, "range_over_the_methods_kJ_per_mol": 31.8, "that_range_as_percent_of_ωB97M-V's_barrier": 22, "by_ωB97M-V_it_runs": "from the separate reactants to saddle 2", "its_parts_by_ωB97M-V_kJ_per_mol": {"energy_in_a_vacuum": 134.1, "the_continuum": -27.8, "zero_point_energy": -9.7, "thermal_enthalpy": -1.6, "minus_T_times_entropy": 49.3}, "the_same_rise_by_the_structures'_B3LYP-D4_kJ_per_mol": 152.5}, "rates": [{"celsius": 25, "barrier_by_ωB97M-V_kJ_per_mol": 144.3, "log10_of_the_rate_per_second_in_pure_water": {"ωB97M-V": -12.5, "PBE0-D3(BJ)": -10.1, "r²SCAN-D4": -8.2, "LC-ωPBE-D3(BJ)": -12.8, "ωB97M-V in C-PCM": -13.7}}, {"celsius": 80, "barrier_by_ωB97M-V_kJ_per_mol": 153.9, "log10_of_the_rate_per_second_in_pure_water": {"ωB97M-V": -9.9, "PBE0-D3(BJ)": -7.9, "r²SCAN-D4": -6.2, "LC-ωPBE-D3(BJ)": -10.1, "ωB97M-V in C-PCM": -11.0}}, {"celsius": 160, "barrier_by_ωB97M-V_kJ_per_mol": 167.9, "log10_of_the_rate_per_second_in_pure_water": {"ωB97M-V": -7.3, "PBE0-D3(BJ)": -5.6, "r²SCAN-D4": -4.3, "LC-ωPBE-D3(BJ)": -7.5, "ωB97M-V in C-PCM": -8.2}}], "net_reaction": {"about": "That bond's reaction with the neutral reagent, between separate molecules in the continuum with no explicit water, each at 1 mol/L but for water, which is pure. Against eight measured equilibria, ωB97M-V's net reactions are 28 kJ/mol (109%) too favourable for the four in which HF replaces a borate's OH, and 6 (47%) off on average for the rest.", "smiles": "O + [GeH3][SiH]([GeH3])[GeH3] >> O[Si]([GeH3])([GeH3])[GeH3] + [H][H]", "free_energy_at_25_C_kJ_per_mol": {"ωB97M-V": -39.4, "PBE0-D3(BJ)": -31.9, "r²SCAN-D4": -43.9, "LC-ωPBE-D3(BJ)": -35.0, "CCSD(T)": -37.6, "ωB97M-V in C-PCM": -46.9}, "energy_without_thermal_terms_by_ωB97M-V_kJ_per_mol": -25.1}, "other_saddles_or_held_points": {"about": "These are the structures' own B3LYP-D4 energies, with no thermal terms, above the reactants' complex. None is on the paths above.", "list": [{"between": ["the reactants' complex", "the products' complex"], "is_a_saddle": true, "energy_kJ_per_mol": 143.7, "changing_bonds_ang": ["Si–H 1.70", "H–H 1.14", "O–H 1.11", "O–H 1.04", "O–H 1.50"]}]}, "starts_in_the_search": 9517, "series": ["Si–H, with H or GeH₃ on the centre, in which what changes is the number of GeH₃ groups on the centre", "Si–H, with OH or GeH₃ on the centre, in which what changes is the number of GeH₃ groups on the centre", "Si–H, with F or GeH₃ on the centre, in which what changes is the number of GeH₃ groups on the centre", "Si–H, with SiH₃ or GeH₃ on the centre, in which what changes is the number of GeH₃ groups on the centre", "M–H with three M′H₃ groups, in which what changes is the elements M and M′", "Si(GeH₃)₃–H with each etchant"], "structures_ang": {"the separate cluster": ["Ge -1.909 -0.690 0.993", "Si -0.333 0.466 -0.381", "Ge 1.278 1.575 0.994", "Ge 0.770 -1.084 -1.828", "H -2.629 0.277 1.957", "H -1.181 -1.755 1.840", "H -2.979 -1.405 0.141", "H -1.051 1.481 -1.202", "H 0.602 2.580 1.951", "H 2.040 0.540 1.848", "H 2.310 2.343 0.141", "H 1.814 -0.373 -2.716", "H 1.503 -2.151 -0.988", "H -0.236 -1.806 -2.750"], "the reactants' complex": ["Ge 2.406 -0.018 -1.003", "Si 0.045 0.157 -1.341", "Ge -0.506 -0.395 -3.600", "Ge -0.685 2.378 -0.836", "H -0.643 -0.794 -0.429", "O 1.133 -1.892 2.083", "O 0.734 0.805 2.475", "O -1.982 0.469 2.262", "O -1.595 -2.235 1.926", "H 2.824 -1.490 -0.794", "H 3.172 0.531 -2.225", "H 2.851 0.785 0.237", "H -0.049 -1.826 -3.956", "H -2.027 -0.303 -3.846", "H 0.195 0.584 -4.565", "H -0.459 3.312 -2.043", "H 0.091 2.958 0.366", "H -2.190 2.397 -0.487", "H 0.986 -0.132 2.284", "H 1.532 -2.133 1.233", "H -1.019 0.696 2.298", "H 1.131 1.325 1.760", "H -1.833 -1.282 2.050", "H -2.316 0.908 1.464", "H 0.173 -2.111 1.992", "H -1.971 -2.692 2.694"], "saddle 1": ["Ge 1.827 -0.024 -0.422", "Si -0.422 -0.174 -1.231", "Ge 0.493 0.344 -3.641", "Ge -1.673 1.865 -1.345", "H -0.969 -1.415 -1.854", "O 0.108 -2.438 1.924", "O 0.597 -0.886 3.715", "O -0.644 1.010 2.509", "O -1.070 -0.676 0.448", "H 2.698 -1.164 -1.005", "H 2.462 1.298 -0.917", "H 2.021 -0.067 1.115", "H 1.104 1.743 -4.026", "H 1.617 -0.620 -4.181", "H -0.594 0.176 -4.769", "H -0.706 3.074 -1.378", "H -2.646 2.111 -0.161", "H -2.519 1.960 -2.639", "H 0.401 -1.688 2.897", "H 0.922 -2.742 1.489", "H 0.132 -1.137 4.531", "H 0.132 -0.052 3.338", "H -0.066 1.729 2.208", "H -0.837 0.466 1.694", "H -0.353 -1.801 1.269", "H -2.017 -0.892 0.430"], "intermediate 1": ["Ge -0.078 -0.284 1.840", "Si -1.126 0.661 -0.094", "Ge -0.178 2.690 -0.942", "Ge -2.599 2.130 1.526", "H -2.441 0.187 -0.616", "O 0.040 -3.067 -0.702", "O -0.206 -0.475 -1.241", "O 2.441 -0.446 -1.217", "O 2.529 -2.853 -0.605", "H 0.388 0.852 2.783", "H -1.086 -1.133 2.655", "H 1.154 -1.192 1.591", "H -1.262 3.689 -1.417", "H 0.807 2.511 -2.130", "H 0.611 3.414 0.177", "H -3.470 1.337 2.574", "H -1.994 3.253 2.450", "H -3.725 2.942 0.779", "H -0.154 -2.099 -0.888", "H -0.352 -3.252 0.166", "H -0.507 -0.397 -2.162", "H 1.437 -0.363 -1.238", "H 2.738 0.133 -0.498", "H 1.489 -3.047 -0.621", "H 2.948 -3.374 -1.312", "H 2.594 -1.817 -0.862"], "saddle 2": ["Ge -0.750 -0.632 1.707", "Si -0.514 -0.484 -0.684", "Ge -2.548 -1.117 -1.789", "Ge 0.743 -2.607 -0.966", "H -1.231 1.110 -0.614", "O -0.489 2.949 0.442", "O 1.585 2.290 1.740", "O 2.978 0.650 0.108", "O 0.771 0.323 -1.491", "H -1.694 0.443 2.305", "H -1.311 -2.017 2.120", "H 0.606 -0.489 2.442", "H -2.509 -0.700 -3.281", "H -3.782 -0.415 -1.169", "H -2.818 -2.642 -1.764", "H 2.159 -2.633 -0.309", "H 1.010 -3.033 -2.443", "H 0.019 -3.841 -0.345", "H -1.177 3.212 1.080", "H -0.870 2.024 -0.089", "H 2.132 1.672 1.179", "H 0.358 2.674 0.991", "H 2.251 0.448 -0.529", "H 1.313 1.756 2.504", "H 3.186 -0.201 0.522", "H 0.580 1.260 -1.668"], "the products' complex": ["Ge -0.769 1.293 1.253", "Si -0.830 -0.815 0.108", "Ge -2.671 -0.836 -1.428", "Ge -1.039 -2.582 1.706", "H -0.650 3.003 -2.943", "O 2.969 1.633 0.413", "O 1.649 1.037 -1.922", "O 2.789 -1.050 1.057", "O 0.618 -1.090 -0.689", "H -0.558 2.468 0.275", "H -2.101 1.531 1.999", "H 0.372 1.335 2.294", "H -2.537 0.291 -2.475", "H -2.755 -2.180 -2.186", "H -4.001 -0.628 -0.672", "H -2.353 -2.431 2.499", "H -1.046 -3.964 1.019", "H 0.136 -2.552 2.708", "H 2.120 1.376 -1.120", "H 2.376 2.121 1.005", "H -1.065 2.415 -2.693", "H 0.962 1.695 -2.115", "H 2.448 -1.249 1.942", "H 2.945 0.703 0.748", "H 0.968 -0.329 -1.237", "H 2.022 -1.194 0.455"]}, "run_times": ["search by a learned potential (OrbMol-v2) plus a model of solvation (26 atoms): 545 s on 32 vCPUs (AMD EPYC).", "convergence of saddles, with the descents to their ends, by B3LYP-D4 in C-PCM water, in PySCF, 3 runs (26 atoms): 835 to 931 s each on 8 vCPUs (AMD EPYC, Intel Xeon).", "relaxation of the lowest candidates by B3LYP-D4 in C-PCM water, in PySCF, 4 runs (15 to 26 atoms): 36 to 717 s each on 8 vCPUs (AMD EPYC, Intel Xeon).", "vibrations by B3LYP-D4 in C-PCM water, in PySCF, 7 runs (14 to 26 atoms): 179 to 1,206 s each on 16 vCPUs (AMD EPYC, Intel Xeon).", "search by a learned potential (OrbMol-v2) plus a model of solvation, 3 runs (12 to 15 atoms): 23 to 287 s each on 16 vCPUs (AMD EPYC, Intel Xeon).", "relaxation of the lowest candidates by B3LYP-D4 in C-PCM water, in PySCF, 4 runs (2 to 14 atoms): 12 to 133 s each on 4 vCPUs (AMD EPYC).", "vibrations by B3LYP-D4 in C-PCM water, in PySCF, 3 runs (2 to 12 atoms): 4 to 235 s each on 4 vCPUs (AMD EPYC, Intel Xeon).", "search by a learned potential (OrbMol-v2) plus a model of solvation, 2 runs (2 to 3 atoms): 10 to 13 s each on 4 vCPUs (AMD EPYC).", "def2-TZVPD single points in PySCF, in four functionals in SMD water, and in ωB97M-V also in C-PCM and a vacuum, 10 runs (2 to 26 atoms): 5 to 1,522 s each on 4 vCPUs (AMD EPYC, Intel Xeon)."]}